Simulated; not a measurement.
{"formula": "Zn2TeSe", "space_group": "Cm", "property": "point defect", "of": {"defect": "Se vacancy", "site": ["Se", "2a", 0.9276, 0, 0.2906]}, "method": {"name": "HSE06 supercell at one k-point, with the atoms held where r²SCAN+rVV10 left them after a search in PBEsol, and corrected for its size", "program": "VASP 6.6.1, with our DFT code for the band gap and the permittivities, and pydefect 0.10.1 for the correction", "known_error": "Seven anion vacancies' levels were 0.5 eV from measured ones on average."}, "notes": ["Charges from +2 to −4 were calculated, in a supercell of 48 atoms whose images lie 11.0 Å apart. There, at one mean-value k-point, away from Γ, VASP relaxed 20 defect structures with PBEsol, and then, with r²SCAN+rVV10, the best at each charge that the defect held. A relaxation stops, often at its first step in the second functional, once it is predicted to gain under 4 meV more in the first or 8 meV in the second, and that gain is counted. One that runs out of steps may have up to 50 meV left. The size correction (after Kumagai and Oba) uses a static permittivity of 9.9 to 10.1 by axis. Of two sites it is on the one that is lowest at a charge of +2, by 0.05 eV in PBEsol. Its other charges were started only there, and on another site its levels may differ.", "Only the nearest neighbours are listed, so longer bonds may be left out.", "The remaining notes are on the crystal's structure and ground state.", "The gap in r²SCAN+rVV10 is typically 20 to 30% too narrow, by our tests.", "With spin–orbit coupling a gap in r²SCAN+rVV10 is usually too narrow, so it needn't be nearer the real one than the gap without."], "caution": "Some of these results are doubtful; see the notes after them.", "structure": {"cell": {"a": 13.736, "b": 4.154, "c": 7.17, "beta": 100.22}, "sites": [["Zn", "2a", 0, 0, 0], ["Zn", "2a", 0.2363, 0, 0.7482], ["Zn", "2a", 0.4827, 0, 0.4668], ["Zn", "2a", 0.7463, 0, 0.2215], ["Te", "2a", 0.4301, 0, 0.8009], ["Te", "2a", 0.6761, 0, 0.54], ["Se", "2a", 0.1819, 0, 0.0543], ["Se", "2a", 0.9276, 0, 0.2906]], "relaxed_in": "r²SCAN+rVV10", "starting_structure": "a calculated one from the Alexandria database"}, "values": {"host_band_gap_eV": 2.1, "stable_charges": [2, 0, -2], "transition_levels": [{"charges": "+2/0", "above_valence_band_eV": 0.94, "below_conduction_band_eV": 1.16}, {"charges": "0/-2", "above_valence_band_eV": 1.65, "below_conduction_band_eV": 0.45}]}, "ground_state": {"method": "r²SCAN+rVV10", "program": "our DFT code", "energy_above_hull_meV_per_atom": 18, "magnetic_order": "none"}, "notes_on_the_results": {"notes": ["VASP then ran HSE06 on five of the defect's structures and on the perfect cell, with the atoms held. Those are the states that were stable in r²SCAN or might become so, and the hybrid hasn't tested any other charge. The valence-band top is the perfect cell's highest level, moved by r²SCAN's step from its k-point to the true top, and the gap of 2.1 eV is HSE06's by our DFT code. These values leave out spin–orbit coupling, which narrows the ground state's gap by 0.17 eV.", "As the Fermi level rises through the gap, the defect's charge goes from +2 to 0, then −2. (+2/0) lies 0.94 eV above the valence-band top and 1.16 eV below the conduction-band bottom. It takes more than one electron at once (negative U), and there the charge +1 lies 0.53 eV higher. (0/−2) lies 1.65 eV above the valence-band top and 0.45 eV below the conduction-band bottom. It takes more than one electron at once (negative U), and there the charge −1 lies 0.13 eV higher.", "Counting from the valence-band top, the study from r²SCAN+rVV10's energies, in the same gap, has (+2/0) at 0.81 eV; (0/−2) at 1.47 eV.", "At a charge of +2, its 4 nearest Zn (at first 2.45 to 2.48 Å away) move about 0.65 Å outwards. At a charge of 0, its 4 nearest Zn (at first 2.45 to 2.48 Å away) move by up to 0.7 Å outwards and 0.7 Å inwards. At a charge of −2, one Zn atom nearby moves 1.2 Å towards the site, and then has 1 Zn at 2.42 Å, 1 Se at 2.63 Å and 1 Te at 2.79 Å, while one other Zn atom moves 1.0 Å towards the site.", "Another form of this crystal is 4 meV per atom lower, so this one may be unstable to a distortion that this supercell can't hold."]}, "run_times": {"this_property": ["Our DFT code, r²SCAN single point, 2 runs (8 atoms): 9 s (60 k-points) and 20 s (192 k-points) on 4 vCPUs (AMD EPYC).", "Our DFT code, r²SCAN single point with band energies, 4 runs (8 atoms): from 11 s (60 k-points, bands at 15 k-points) to 27 s (60 k-points, bands at 108 k-points) on 4 vCPUs (AMD EPYC), summing to 63 s.", "Our DFT code, HSE06 single point with band energies (8 atoms, 64 k-points, bands at 1 k-point): 72 s on 16 vCPUs (AMD EPYC).", "Our DFT code, r²SCAN DFPT Γ-point phonons, permittivity and Born charges with their ground state (8 atoms, 80 k-points, 480-point k-mesh for the density and further k-points of its own for the field's response): 2.2 min on 16 vCPUs (AMD EPYC).", "pydefect, finite-size charge corrections, 27 runs: 1 to 4 s each on 4 vCPUs (AMD EPYC), summing to 58 s.", "Its runs, timed or not, include those on the perfect crystal, and the semilocal search for the defect's structures."]}}